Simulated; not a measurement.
{"formula": "La6Ga11NbO28", "space_group": "C2", "property": "orbital make-up of the electronic states", "method": {"name": "r²SCAN, with Löwdin's projections of the states", "program": "our DFT code", "known_error": "In our tests on 61 crystals, our DFT code and VASP agreed within 0.05 eV on a centre and 1 point on a share nine times in ten, but another choice of orbitals often changes a share by 10 to 60% of itself, and typically moves a centre by 0.1 eV, or by 0.3 for an early metal's d and 0.7 for a metal's p."}, "notes": ["Our DFT code projects the states on free atoms' orbitals, made orthogonal by Löwdin's method, and our own script averages over energy, so counts and shares are approximate.", "A shell's centre is the mean energy of the middle 80% of its filled states, over all its element's atoms, and its marks are the means around their 10% and 90% points. Its count includes its share of the bonds, so a formally empty shell has one too.", "What a shell has below the lowest energy that is counted, as in the 2s bands of N, O and F, is left out, so its count can be short.", "Energies are from the valence-band top, and states are counted down to −12 eV, or −17 for Ga 4s. A shell may have gaps between its marks, so its centre is a mean and needn't be a level. Weight in a distant band can pull a mark far out, and the centre too.", "The shares of the highest filled and the lowest empty state are means over any states that are degenerate with them. Those within 0.3 eV can differ, since a flatter band nearby can outweigh that state.", "The rest of the states lies in shells that aren't named, such as most elements' outer s, or in no orbital, as between the atoms. Most metals' empty p shells aren't projected on, so their neighbours' counts and shares take in part of that weight.", "The d shell of La is wide enough to take in part of the neighbours' states, so its weight in the filled states can be too high.", "The f shell of La is empty in the free atom, so its count is mixed in from other states, and its weight in the filled states depends much on the projection.", "r²SCAN puts the empty f levels of La too low, so their share of the lowest empty states can be too high.", "The remaining notes are on the crystal's structure and ground state.", "In a wide-gap oxide of Ti, V, Nb, Ta, Mo or W, the gap in r²SCAN is typically 0 to 15% below the measured edge of absorption, by our tests."], "caution": "The crystal's structure or ground state is in some doubt; see the notes after the results.", "structure": {"cell": {"a": 17.583, "b": 8.239, "c": 10.249, "beta": 125.61}, "sites": [["La", "2a", 0, 0, 0], ["La", "2b", 0, 0.9855, 0.5], ["La", "4c", 0.21, 0.6293, 0.2093], ["La", "4c", 0.2141, 0.6296, 0.7145], ["Ga", "2a", 0, 0.4182, 0], ["Ga", "4c", 0.0039, 0.6563, 0.2448], ["Ga", "4c", 0.1187, 0.2954, 0.363], ["Ga", "4c", 0.1218, 0.3008, 0.8783], ["Ga", "4c", 0.1642, 0.9199, 0.8986], ["Ga", "4c", 0.1688, 0.9156, 0.4028], ["Nb", "2b", 0, 0.4164, 0.5], ["O", "4c", 0.0364, 0.2376, 0.9149], ["O", "4c", 0.0414, 0.2368, 0.4256], ["O", "4c", 0.0687, 0.57, 0.453], ["O", "4c", 0.0695, 0.8009, 0.7272], ["O", "4c", 0.073, 0.5612, 0.9512], ["O", "4c", 0.0771, 0.8004, 0.2244], ["O", "4c", 0.1073, 0.4557, 0.2303], ["O", "4c", 0.1103, 0.445, 0.7265], ["O", "4c", 0.1541, 0.1193, 0.8079], ["O", "4c", 0.1553, 0.1136, 0.3063], ["O", "4c", 0.1655, 0.9141, 0.5755], ["O", "4c", 0.1683, 0.9206, 0.0785], ["O", "4c", 0.2254, 0.3363, 0.5719], ["O", "4c", 0.2311, 0.3375, 0.0806]], "relaxed_in": "r²SCAN", "starting_structure": "a calculated one from the Materials Project"}, "values": {"filled_shells": {"La 5d": {"electrons_per_atom": 1.1, "centre_eV": -2.25, "lower_mark_eV": -4.4, "upper_mark_eV": -0.8}, "La 4f": {"electrons_per_atom": 0.2, "centre_eV": -1.45, "lower_mark_eV": -3.7, "upper_mark_eV": -0.3}, "Ga 4s": {"electrons_per_atom": 0.5, "centre_eV": -5.08, "lower_mark_eV": -6.9, "upper_mark_eV": -3.2}, "Ga 4p": {"electrons_per_atom": 0.8, "centre_eV": -2.96, "lower_mark_eV": -4.6, "upper_mark_eV": -1.4}, "Nb 4d": {"electrons_per_atom": 2.5, "centre_eV": -3.71, "lower_mark_eV": -5.3, "upper_mark_eV": -1.6}, "O 2p": {"electrons_per_atom": 4.9, "centre_eV": -1.83, "lower_mark_eV": -4.4, "upper_mark_eV": -0.4}}, "shares_within_0.3_eV_of_the_valence_band_top_percent": {"O 2p": 93, "La 5d": 2, "La 4f": 1, "Ga 4p": 1, "the rest": 3}, "shares_within_0.3_eV_of_the_conduction_band_bottom_percent": {"Nb 4d": 66, "O 2p": 18, "Ga 4s": 4, "Ga 4p": 2, "La 4f": 2, "La 5d": 2, "the rest": 4}, "shares_of_the_highest_filled_state_percent": {"O 2p": 94, "La 5d": 1, "La 4f": 1, "the rest": 3}, "shares_of_the_lowest_empty_state_percent": {"Nb 4d": 52, "O 2p": 15, "Ga 4s": 10, "La 5d": 3, "La 4f": 3, "Ga 4p": 2, "the rest": 15}}, "ground_state": {"method": "r²SCAN", "program": "our DFT code", "energy_above_hull_meV_per_atom": 6, "magnetic_order": "none"}, "notes_on_the_results": {"notes": ["The remaining notes are on the crystal's structure and ground state.", "The crystal's relaxation began in space group P1 with 46 atoms in the primitive cell, and ended within 0.03 Å of the higher symmetry of space group C2.", "Learned potentials relaxed some other structures of this formula and put them higher, and DFT didn't calculate them, so one may still be lower."]}, "run_times": {"this_property": ["Our DFT code, r²SCAN single point with density of states (46 atoms, 36 k-points, 392-point k-mesh for the density of states): 15 min on 16 vCPUs (AMD EPYC)."]}}